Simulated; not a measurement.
{"formula": "Y2MgRu5B2", "space_group": "P4/mbm", "property": "plasma frequency and Fermi velocity", "method": {"name": "r²SCAN", "program": "The DFT code and BoltzTraP2 26.3.1", "known_error": "In our tests on 28 metals, its plasma frequencies missed the measured ones by 13% in the median and were mostly too high, most of all in the magnets Fe and FeSn, at 1.7 and 2.6 times the measured."}, "notes": ["BoltzTraP2 interpolated the bands from 1260 irreducible k-points. The sums over the Fermi surface are at 300 K, without spin–orbit coupling. The plasma frequency is Drude's, unscreened. All electrons are taken to have one mean free path λ, which isn't calculated. Correlations that make electrons heavier are left out."], "values": {"plasma_frequency_eV": 3.93, "rms_fermi_velocity_1e5_m_per_s": 3.12, "resistivity_times_mean_free_path_1e-16_ohm_m2": 12.0, "lowest_plasma_frequency_eV": 2.48, "highest_plasma_frequency_eV": 5.84, "resistivity_times_mean_free_path_along_best_axis_1e-16_ohm_m2": 6.37, "resistivity_times_mean_free_path_along_worst_axis_1e-16_ohm_m2": 21.6}, "structure": {"cell": {"a": 9.625, "c": 3.126}, "sites": [["Y", "4g", 0.1757, 0.6757, 0], ["Mg", "2a", 0, 0, 0], ["Ru", "2c", 0, 0.5, 0.5], ["Ru", "8j", 0.0705, 0.2236, 0.5], ["B", "4g", 0.3764, 0.8764, 0]], "relaxed_in": "r²SCAN", "starting_structure": "a calculated one from the Alexandria database"}, "ground_state": {"method": "r²SCAN", "program": "dft", "energy_above_hull_meV_per_atom": 94, "magnetic_order": "none"}, "notes_on_the_results": {"notes": ["The plasma frequency is 2.48 eV in the ab plane and 5.84 along c, with a root mean square of 3.93. On their own k-mesh, these sums have 0.88 states per eV and atom at the Fermi level.", "The resistivity times λ is 21.6 × 10⁻¹⁶ Ω m² in the ab plane and 6.37 along c, with a harmonic mean of 12.0."]}, "run_times": {"this_property": ["r²SCAN single point with band energies, 10 runs (20 atoms, 144 k-points): from 10 s (bands at 42 k-points) to 2.7 min (bands at 630 k-points) on 16 vCPUs (Intel Xeon), summing to 9.3 min.", "BoltzTraP2, band interpolation and Boltzmann transport, 5 runs (20 atoms, 16 bands): from 3 s (42 irreducible k-points) to 20 s (1,260 irreducible k-points) on 4 vCPUs (AMD EPYC), summing to 37 s.", "Together these used 2.5 vCPU-hours."]}}